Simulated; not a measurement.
{"formula": "Cr2Cu2As3O", "space_group": "P4/nmm", "property": "relaxed structure and formation energy", "method": {"name": "r²SCAN+rVV10", "program": "dft", "known_error": "On layered crystals in our tests, it missed measured formation enthalpies by 0.08 eV per atom and volumes by 1.9% on average. Its competing phases and elements may have used any of our builds. Put on one zero, their energies agreed within 0.13 meV per atom in nine of ten, but about one magnetic run in fifty ended in another state."}, "notes": ["A learned potential took the relaxation's first steps, and DFT finished it. No distortion of lower symmetry was looked for, except any that an order of spins or orbitals brings, so the crystal may be unstable against one.", "The hull is built from a list of measured and predicted phases of these elements, in the same method. Most of those were relaxed by a learned potential and then loosely by DFT, which in a few left the potential's cell as it was.", "In our tests the cohesive energies of 22 transition metals missed by 0.4 eV per atom on average, and a compound carries its elements' errors in proportion.", "The states at the Fermi level are averaged over about 0.1 eV.", "A label such as Cr1 counts that element's sites, in the structure's order.", "Our list of phases has no other structure of this formula, so none was compared.", "r²SCAN+rVV10 can give a metal moments that are too large, or that the real one lacks, and can choose the wrong order."], "caution": "Some of these results are doubtful; see the notes after them.", "values": {"formation_energy_eV_per_atom": -0.441, "energy_above_hull_meV_per_atom": 224, "cohesive_energy_eV_per_atom": 3.91, "band_gap_eV": 0.0, "states_at_fermi_level_per_eV_per_atom": 0.38, "unenhanced_sommerfeld_coefficient_mJ_per_K2_per_mol_of_atoms": 0.9, "density_g_per_cm3": 6.2, "volume_Å3_per_atom": 15.8, "magnetic_order": "antiferromagnetic", "kind_of_order_is_decided_in_this_method": true, "net_moment_μB_per_formula_unit": 0.0, "dimensions_of_bonding": 3, "is_polar": false, "nearest_neighbours_Å": {"Cr–O": 1.97, "Cu–As": 2.39, "Cr–As": 2.46, "As–As": 2.71}, "neighbours": {"Cr1": "8 As (4 at 2.78 and 4 at 2.80 Å) and 4 Cu at 2.96 Å", "Cr2": "4 O at 1.97 Å and 1 As at 2.46 Å [CrO₄As square pyramid]", "Cu": "4 As (2 at 2.39 and 2 at 2.47 Å), 4 Cu at 2.71 Å and 2 Cr at 2.96 Å [CuAs₄ tetrahedron, angles 102 to 112°]", "As1": "4 As at 2.71 Å and 4 Cr at 2.78 Å", "As2": "4 Cu at 2.39 Å and 1 Cr at 2.46 Å", "As3": "4 Cu at 2.47 Å and 4 Cr at 2.80 Å", "O": "4 Cr at 1.97 Å"}, "shortest_distances_of_other_pairs_Å": {"Cr–Cr": 2.86}, "lowest_mixture_of_other_formulas": [{"formula": "CrAs2", "space_group": "Pnnm", "share_of_atoms": 0.5, "formation_energy_eV_per_atom": -0.292, "structure_is_by_analogy": true}, {"formula": "Cu", "share_of_atoms": 0.25}, {"formula": "Cr2O3", "space_group": "R-3c", "share_of_atoms": 0.208, "formation_energy_eV_per_atom": -2.488, "structure_is_from": "the Materials Project"}, {"formula": "As", "share_of_atoms": 0.042}], "energy_above_that_mixture_meV_per_atom": 224}, "structure": {"origin_choice": 2, "cell": {"a": 3.831, "c": 17.221}, "sites": [["Cr", "2c", 0.25, 0.25, 0.117], ["Cr", "2c", 0.25, 0.25, 0.4734], ["Cu", "4f", 0.75, 0.25, 0.2477], ["As", "2a", 0.75, 0.25, 0], ["As", "2c", 0.25, 0.25, 0.3308], ["As", "2c", 0.25, 0.25, 0.8428], ["O", "2b", 0.75, 0.25, 0.5]], "relaxed_in": "r²SCAN+rVV10", "before_relaxation": {"source": "a calculated one, made by putting other elements into a structure from the Materials Project or the Crystallography Open Database and relaxing it with the learned potential PET-OMat", "space_group": "P4/nmm", "origin_choice": 2, "cell": {"a": 3.944, "c": 16.832}, "sites": [["Cr", "2c", 0.25, 0.25, 0.1138], ["Cr", "2c", 0.25, 0.25, 0.5261], ["Cu", "4f", 0.75, 0.25, 0.2392], ["As", "2a", 0.75, 0.25, 0], ["As", "2c", 0.25, 0.25, 0.3217], ["As", "2c", 0.25, 0.25, 0.8516], ["O", "2b", 0.75, 0.25, 0.5]]}}, "notes_on_the_results": {"notes": ["The crystal's relaxation moved far from the starting structure.", "Through its 8 As, Cr1 shares faces with 4 Cr, edges with 4 Cr and 4 Cu, and corners with 4 Cr and 8 Cu. Through its 1 As and 4 O, Cr2 shares edges with 4 Cr, and corners with 4 Cr (Cr–O–Cr 153°) and 4 Cu. Through its 4 As, Cu shares edges with 2 Cr and 4 Cu, and corners with 6 Cr and 4 Cu (Cu–As–Cu 102 to 106°).", "The crystal's strongest bonds, judged by their lengths, formed layers before its relaxation, and now form a three-dimensional network. A bond that joins them, Cr–As, has shortened from 3.44 to 2.46 Å.", "The formation energy is relative to antiferromagnetic bcc Cr, fcc Cu, grey As and O₂ molecules."]}, "run_times": {"relaxation_and_ground_state": ["r²SCAN+rVV10 single point (16 atoms, 32 k-points, spin-polarised): 18 s on 4 vCPUs (AMD EPYC).", "r²SCAN+rVV10 single point, 17 runs (spin-polarised): from 14 s (16 atoms, 200 k-points, light settings) to 45 s (32 atoms, 162 k-points) on 16 vCPUs (AMD EPYC), summing to 6.9 min.", "r²SCAN+rVV10 relaxation, 3 runs (spin-polarised): from 47 s (32 atoms, 98 k-points, 5 steps) to 70 s (32 atoms, 100 k-points, 6 steps) on 16 vCPUs (AMD EPYC), summing to 3.0 min.", "r²SCAN+rVV10 single point with band energies (32 atoms, 162 k-points, bands at 80 k-points, spin-polarised): 91 s on 16 vCPUs (AMD EPYC).", "Together these used 3.1 vCPU-hours."]}}